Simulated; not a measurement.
{"formula": "Cs2NaSbCl6", "space_group": "Fm-3m", "property": "orbital make-up of the electronic states", "method": {"name": "r²SCAN+rVV10, with Löwdin's projections of the states", "program": "our DFT code", "known_error": "In our tests on 61 crystals, our DFT code and VASP agreed within 0.05 eV on a centre and 1 point on a share nine times in ten, but another choice of orbitals often changes a share by 10 to 60% of itself, and typically moves a centre by 0.1 eV, or by 0.3 for an early metal's d and 0.7 for a metal's p."}, "notes": ["Our DFT code projects the states on free atoms' orbitals, made orthogonal by Löwdin's method, and our own script averages over energy, so counts and shares are approximate.", "A shell's centre is the mean energy of the middle 80% of its filled states, over all its element's atoms, and its marks are the means around their 10% and 90% points. Its count includes its share of the bonds, so a formally empty shell has one too.", "Energies are from the valence-band top, and states are counted down to −17 eV. A shell may have gaps between its marks, so its centre is a mean and needn't be a level. Weight in a distant band can pull a mark far out, and the centre too.", "The shares of the highest filled and the lowest empty state are means over any states that are degenerate with them. Those within 0.3 eV can differ, since a flatter band nearby can outweigh that state.", "The rest of the states lies in shells that aren't named, such as most elements' outer s, or in no orbital, as between the atoms. Most metals' empty p shells aren't projected on, so their neighbours' counts and shares take in part of that weight.", "The empty d shell of Cs isn't projected on, so the other atoms' shares take in part of that weight.", "These states are calculated without spin–orbit coupling, which would split Cs 5p and Sb 5p.", "The remaining notes are on the crystal's structure and ground state.", "The gap of a halide in r²SCAN+rVV10 is typically 25 to 35% too narrow, by our tests."], "structure": {"cell": {"a": 10.676}, "sites": [["Cs", "8c", 0.25, 0.25, 0.25], ["Na", "4a", 0, 0, 0], ["Sb", "4b", 0.5, 0.5, 0.5], ["Cl", "24e", 0.2529, 0, 0]], "relaxed_in": "r²SCAN+rVV10", "starting_structure": "a calculated one from the Materials Project"}, "values": {"filled_shells": {"Cs 5p": {"electrons_per_atom": 6.0, "centre_eV": -7.1, "lower_mark_eV": -7.2, "upper_mark_eV": -7.0}, "Sb 5s": {"electrons_per_atom": 2.0, "centre_eV": -6.96, "lower_mark_eV": -12.1, "upper_mark_eV": -0.1}, "Sb 5p": {"electrons_per_atom": 1.9, "centre_eV": null, "lower_mark_eV": null, "upper_mark_eV": -4.0}, "Cl 3p": {"electrons_per_atom": 5.6, "centre_eV": -2.26, "lower_mark_eV": -4.0, "upper_mark_eV": -1.4}}, "shares_within_0.3_eV_of_the_valence_band_top_percent": {"Cl 3p": 73, "Sb 5s": 25, "the rest": 2}, "shares_within_0.3_eV_of_the_conduction_band_bottom_percent": {"Sb 5p": 60, "Cl 3p": 18, "the rest": 22}, "shares_of_the_highest_filled_state_percent": {"Cl 3p": 73, "Sb 5s": 25, "the rest": 2}, "shares_of_the_lowest_empty_state_percent": {"Sb 5p": 59, "Cl 3p": 14, "the rest": 27}}, "ground_state": {"method": "r²SCAN+rVV10", "program": "our DFT code", "energy_above_hull_meV_per_atom": 0, "magnetic_order": "none"}, "notes_on_the_results": {"notes": ["Part of Sb 5p lies far down, among the s bands, which pull its lower mark down to −14.6 eV, and can pull its centre too, which comes out at −5.56 eV, so neither is given as a value.", "The highest energy at which Cs 5p holds most of the states is −7.00 eV, and the next band begins 2.40 eV above that."]}, "run_times": {"this_property": ["Our DFT code, r²SCAN+rVV10 single point with density of states (10 atoms, 4×4×4 k-mesh, 9×9×9 k-mesh for the density of states): 9 s on 16 vCPUs (Intel Xeon)."]}}